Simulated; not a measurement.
{"formula": "Sc6MgZr3", "space_group": "P2_1/m", "property": "a calculation that gave no result", "of": {"calculation": "the spins' linear response", "settings": {"transition": "Curie", "functional": "r2SCAN"}}, "method": {"name": "the spins' linear response, for the crystal as relaxed in r²SCAN", "program": "dft"}, "caution": "The crystal's structure or ground state is in some doubt; see the notes after the results.", "structure": {"cell": {"a": 10.28, "b": 3.202, "c": 15.405, "beta": 108.3}, "sites": [["Sc", "2e", 0.0371, 0.25, 0.0991], ["Sc", "2e", 0.1459, 0.25, 0.7987], ["Sc", "2e", 0.4277, 0.25, 0.3913], ["Sc", "2e", 0.5583, 0.25, 0.1004], ["Sc", "2e", 0.6677, 0.25, 0.8175], ["Sc", "2e", 0.7508, 0.25, 0.5006], ["Mg", "2e", 0.3498, 0.25, 0.6914], ["Zr", "2e", 0.2533, 0.25, 0.996], ["Zr", "2e", 0.8539, 0.25, 0.6996], ["Zr", "2e", 0.9723, 0.25, 0.4012]], "relaxed_in": "r²SCAN", "starting_structure": "a calculated one from the Alexandria database"}, "ground_state": {"method": "r²SCAN", "program": "dft", "energy_above_hull_meV_per_atom": 46, "magnetic_order": "ferromagnetic", "kind_of_order_is_decided_in_this_method": false}, "notes_on_the_results": {"notes": ["The calculation in r²SCAN gave no ordering temperature. On the response's finer mesh some of its spins lose over half of their moment, which makes it another magnetic state, so there are no values.", "The remaining notes are on the crystal's structure and ground state.", "The magnetic order is undecided, since the lowest states are too close to rank with confidence. DFT often gives a metal weak moments that the real one lacks, so this one's may not be real."]}, "run_times": {"this_calculation": ["r²SCAN single point (20 atoms, 30 k-points, spin-polarised, light settings): 37 s on 16 vCPUs (Intel Xeon).", "r²SCAN single point with exchange couplings (20 atoms, 192 k-points, spin-polarised): 2.3 h on 16 vCPUs (Intel Xeon).", "Together these used 37 vCPU-hours."]}}